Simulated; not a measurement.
{"formula": "TlBr2F", "space_group": "C2/m", "property": "lattice thermal conductivity", "of": {"temperature_K": 300}, "method": {"name": "harmonic phonons by finite displacements in r²SCAN+rVV10", "program": "Our DFT code for the forces and phonopy 4.13 for the interpolation, with our own scripts for the force constants and sums", "known_error": "In our tests of r²SCAN, 11 of 136 crystals with a measured structure had an imaginary mode, and in 7 crystals whose lowest mode was at 20i to 73i cm⁻¹, VASP's lay within 9 cm⁻¹ of it."}, "notes": ["Wavevectors q are in the reciprocal axes of the conventional cell. After ≡ comes the shortest equivalent one.", "The vibrations are calculated without spin–orbit coupling, which can shift them with such heavy atoms.", "The remaining notes are on the crystal's structure and ground state.", "The gap of a halide in r²SCAN+rVV10 is typically 25 to 35% too narrow, by our tests."], "caution": "Some of these results are doubtful; see the notes after them.", "structure": {"cell": {"a": 6.929, "b": 10.803, "c": 6.582, "beta": 107.95}, "sites": [["Tl", "4g", 0, 0.1647, 0], ["Br", "8j", 0.2393, 0.1689, 0.741], ["F", "4i", 0.1589, 0, 0.1794]], "relaxed_in": "r²SCAN+rVV10", "starting_structure": "a calculated one, made by putting other elements into a structure from the Materials Project or the Crystallography Open Database and relaxing it with the learned potential PET-OMat"}, "values": {"conductivity_W_per_m_K": null}, "ground_state": {"method": "r²SCAN+rVV10", "program": "our DFT code", "energy_above_hull_meV_per_atom": 43, "magnetic_order": "none"}, "notes_on_the_results": {"notes": ["No conductivity was calculated, since the Boltzmann equation needs every phonon to be real.", "There are imaginary modes at 1 of the 6 wavevectors that were calculated. The lowest calculated mode is 11i cm⁻¹ at the zone-boundary point q = (1, 0, 0) ≡ (0, 1, 0). It has 63% of its kinetic energy on Br and 35% on Tl. Br moves furthest. So the crystal would probably distort at 0 K, unless zero-point motion prevents it. Heat can make such a structure stable, which harmonic phonons can't show.", "The remaining notes are on the crystal's structure and ground state.", "Another structure of this formula, one from Alexandria in space group Immm, lies 33 meV per atom below the crystal."]}, "run_times": {"this_property": ["Our DFT code, r²SCAN+rVV10 single point (8 atoms, 128 k-points): 41 s on 4 vCPUs (Intel Xeon).", "Our DFT code, r²SCAN+rVV10 single point, 59 runs: from 6 s (8 atoms, 128 k-points) to 44 s (16 atoms, 64 k-points) on 16 vCPUs, summing to 20 min.", "Our DFT code, r²SCAN DFPT permittivity and Born charges with their ground state (8 atoms, 64 k-points, further k-points of its own for the field's response): 23 s on 16 vCPUs (Intel Xeon).", "phonopy, phonon spectrum and thermal properties from given force constants (8 atoms): 2 s on 4 vCPUs (AMD EPYC).", "phonopy, phonon density of states from given force constants (8 atoms): 2 s on 4 vCPUs (AMD EPYC).", "Together these used 5.4 vCPU-hours."]}}